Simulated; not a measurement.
{"formula": "Y2Cu2GeSi", "space_group": "P-6m2", "property": "orbital make-up of the electronic states", "method": {"name": "r²SCAN, with Löwdin's projections of the states", "program": "our DFT code", "known_error": "In our tests on 61 crystals, our DFT code and VASP agreed within 0.05 eV on a centre and 1 point on a share nine times in ten, but another choice of orbitals often changes a share by 10 to 60% of itself, and typically moves a centre by 0.1 eV, or by 0.3 for an early metal's d and 0.7 for a metal's p."}, "notes": ["Our DFT code projects the states on free atoms' orbitals, made orthogonal by Löwdin's method, and our own script averages over energy, so counts and shares are approximate.", "A shell's centre is the mean energy of the middle 80% of its filled states, over all its element's atoms, and its marks are the means around their 10% and 90% points. Its count includes its share of the bonds, so a formally empty shell has one too.", "Energies are from the Fermi level, and states are counted down to −12 eV, or −17 for Y 4d, Ge 4s, Ge 4p and Si 3p. A shell may have gaps between its marks, so its centre is a mean and needn't be a level. Weight in a distant band can pull a mark far out, and the centre too.", "Densities of states are of both spins, and are converged to about 5%, except beside narrow peaks and in dips. Those at the Fermi level are averaged over about 0.1 eV, so beside a steep edge they take in its tail.", "The rest of the states lies in shells that aren't named, such as most elements' outer s, or in no orbital, as between the atoms. Most metals' empty p shells aren't projected on, so their neighbours' counts and shares take in part of that weight.", "The d shell of Y is wide enough to take in part of the neighbours' states, so its weight in the filled states and at the Fermi level can be too high."], "values": {"filled_shells": {"Y 4d": {"electrons_per_atom": 2.1, "centre_eV": -2.76, "lower_mark_eV": -7.4, "upper_mark_eV": -0.7}, "Cu 3d": {"electrons_per_atom": 9.7, "centre_eV": -3.6, "lower_mark_eV": -4.3, "upper_mark_eV": -2.6}, "Ge 4s": {"electrons_per_atom": 1.4, "centre_eV": -9.07, "lower_mark_eV": -10.0, "upper_mark_eV": -5.3}, "Ge 4p": {"electrons_per_atom": 3.5, "centre_eV": -2.72, "lower_mark_eV": -5.1, "upper_mark_eV": -0.9}, "Si 3p": {"electrons_per_atom": 3.5, "centre_eV": -2.7, "lower_mark_eV": -5.0, "upper_mark_eV": -0.9}}, "states_at_the_fermi_level_per_eV_per_atom": 0.35, "mean_states_per_eV_per_atom_in_ranges_from_the_fermi_level": {"−1.5 to 0 eV": 0.51, "−0.3 to 0 eV": 0.16, "0 to 0.3 eV": 0.62, "0 to 1.5 eV": 0.42}, "shares_at_the_fermi_level_percent": {"Y 4d": 66, "Ge 4p": 7, "Cu 3d": 6, "Si 3p": 6, "the rest": 14}, "states_at_the_fermi_level_per_eV_per_atom_of_its_element": {"Y 4d": 0.69, "Cu 3d": 0.068, "Ge 4s": 0.004, "Ge 4p": 0.15, "Si 3p": 0.13}}, "structure": {"cell": {"a": 4.142, "c": 7.619}, "sites": [["Y", "2g", 0, 0, 0.2485], ["Cu", "1c", "1/3", "2/3", 0], ["Cu", "1f", "2/3", "1/3", 0.5], ["Ge", "1d", "1/3", "2/3", 0.5], ["Si", "1e", "2/3", "1/3", 0]], "relaxed_in": "r²SCAN", "starting_structure": "a calculated one from the Open Quantum Materials Database"}, "ground_state": {"method": "r²SCAN", "program": "our DFT code", "energy_above_hull_meV_per_atom": 2, "magnetic_order": "none"}, "notes_on_the_results": {"notes": ["Within 1.5 eV of the Fermi level the density of states, per eV and atom and averaged over about 0.1 eV, is highest (1.05) at −0.95 eV. It stays above half of that from −1.98 to −0.78 eV, which reaches beyond those 1.5 eV. Within 1.5 eV of the Fermi level it is lowest (0.11) at −0.20 eV."]}, "run_times": {"this_property": ["Our DFT code, r²SCAN single point with density of states (6 atoms, 500 k-points, 2,916-point k-mesh for the density of states): 39 s on 4 vCPUs (AMD EPYC)."]}}